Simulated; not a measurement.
{"formula": "SrZnAs2O7", "space_group": "P2_1/c", "property": "large polarons", "method": {"name": "r²SCAN, by Fröhlich's model and Feynman's solution of it, from the band masses, the Born charges and the vibrations at Γ", "program": "dft", "known_error": "In our tests on six simple semiconductors and halides, the electrons' coupling lay within 20% of the value that follows from measurements in five (listed by Devreese, arXiv:cond-mat/0004497) and was half of it in CuCl (whose measured phonon we took from memory), and holes, edges of d or f bands and compounds of Pb, Bi or Po weren't tested."}, "notes": ["Spin–orbit coupling is left out. Where an edge is made of the levels of As, other than s levels, it can change that carrier's mass severalfold, and the other values change with the mass.", "Masses are in electron masses, at the polar phonons' energy from each band edge, and α is the Fröhlich coupling. The model leaves out short-range forces, which can trap a carrier whatever its α.", "Here k is in the reciprocal vectors of the cell that is given.", "The remaining notes are on the crystal's structure and ground state.", "The gap in r²SCAN is typically 20 to 30% too narrow, by our tests."], "values": {"electron_frohlich_coupling": 2.36, "electron_polaron_binding_meV": 123, "electron_polaron_mass_m_e": 0.7, "hole_frohlich_coupling": null, "hole_polaron_binding_meV": null, "hole_polaron_mass_m_e": null, "mean_longitudinal_polar_phonon_meV": 50}, "structure": {"cell": {"a": 5.528, "b": 8.341, "c": 14.142, "beta": 111.89}, "sites": [["Sr", "4e", 0.0098, 0.17, 0.2185], ["Zn", "4e", 0.2719, 0.6437, 0.6099], ["As", "4e", 0.3417, 0.1941, 0.0142], ["As", "4e", 0.4166, 0.0233, 0.6616], ["O", "4e", 0.0979, 0.1725, 0.9009], ["O", "4e", 0.1737, 0.0463, 0.7023], ["O", "4e", 0.279, 0.0984, 0.1076], ["O", "4e", 0.3086, 0.6178, 0.7661], ["O", "4e", 0.3172, 0.1005, 0.5376], ["O", "4e", 0.3516, 0.6551, 0.4757], ["O", "4e", 0.4984, 0.1669, 0.3472]], "relaxed_in": "r²SCAN", "starting_structure": "a calculated one from the Materials Cloud three-dimensional crystals database, as copied in the data set Massive Atomic Diversity"}, "ground_state": {"method": "r²SCAN", "program": "dft", "energy_above_hull_meV_per_atom": 0, "magnetic_order": "none"}, "notes_on_the_results": {"notes": ["ε∞ is 3.07 and ε₀ is 8.40, and 1/ε∞ − 1/ε₀, as a mean over directions, is 0.206. The longitudinal polar modes that screen most lie between 21 and 114 meV. One mean stands for them only roughly.", "Electrons, at Γ: the conductivity mass is 0.44, and α uses ⟨√m⟩² = 0.44. Summed over the polar modes, α is 2.36, and with a mean phonon of 50 meV the length √(ħ/2mω) is 13.1 Å. The polaron is bound by 123 meV, and its mass is 0.70.", "Holes, at Γ: the conductivity mass is 9.8, and α uses ⟨√m⟩² = 11. Summed over the polar modes, α is 11.72, and with a mean phonon of 50 meV the length √(ħ/2mω) is 2.7 Å. The polaron is bound by 877 meV, and its mass is 2600. The polaron's binding and mass are unsure, since so strongly coupled a carrier may well trap itself and hop, which a large polaron's model doesn't describe. None of these numbers for the holes counts as a value, since in r²SCAN another valley at a point near k = (0.41, 0, −0.18), or a flat stretch of the band, lies within 0.05 eV of their edge, and the model leaves that out."]}, "run_times": {"this_property": ["r²SCAN DFPT Γ-point phonons, permittivity and Born charges with their ground state (44 atoms, 16 k-points, further k-points of its own for the field's response): 3.9 min on 16 vCPUs (AMD EPYC).", "r²SCAN single point with band energies, 4 runs (44 atoms, 16 k-points): from 12 s (bands at 6 k-points) to 54 s (bands at 105 k-points) on 16 vCPUs (AMD EPYC), summing to 94 s.", "Together these used 87 vCPU-minutes."]}}